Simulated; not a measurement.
{"formula": "Pr3Os", "space_group": "Pnma", "property": "relaxed structure and formation energy", "method": {"name": "r²SCAN", "program": "our DFT code", "known_error": "On compounds of trivalent lanthanides with 4f in the core in our tests, it missed measured volumes by 1.5% and five formation enthalpies by 0.1 eV per atom on average. Its competing phases and elements may have used one too. Put on one zero, their energies agreed within 0.13 meV per atom in nine of ten, but about one magnetic run in fifty ended in another state."}, "notes": ["A learned potential took the relaxation's first steps, and DFT finished it. No distortion of lower symmetry was looked for, except any that an order of spins or orbitals brings, so the crystal may be unstable against one.", "The values with spin–orbit coupling rest on a further run, with no atom moved. All the others leave it out. In our tests on six compounds, our DFT code and VASP differed by 0.01 eV per atom on average in the coupling's effect on the formation energy. The coupling's change in the states at the Fermi level is from a coarse mesh of k-points, which in our tests left it up to 0.06 per eV per atom off.", "The hull is built from a list of measured and predicted phases of these elements, in the same method. Most of those were relaxed by a learned potential and then loosely by DFT, which in a few left the potential's cell as it was.", "The states at the Fermi level are averaged over about 0.1 eV.", "A label such as Pr1 counts that element's sites, in the structure's order.", "The formation energy is relative to double hcp Pr and hcp Os.", "Our list of phases has no other structure of this formula, so none was compared.", "Pr is calculated as trivalent, with its 4f electrons held in the core, so their moment and levels are left out. Its PAW file is pslibrary's, regenerated with an added f projector that was set by agreement with VASP.", "Holding 4f in the core leaves false steps in formation energy from one lanthanide to the next. The energy above the hull mostly cancels these steps. A frozen 4f shell overstates the lanthanides' contraction. In our r²SCAN tests against measured cells, insulators' volumes were typically 2% too large with Pr or Nd and 1 to 2% too small with Dy to Tm, against 0.5% too large with Y, La or Lu.", "Its values with spin–orbit coupling are our DFT code's without it, plus the changes that VASP finds in r²SCAN, since our DFT code can't add it with our PAW files that hold 4f electrons in the core."], "values": {"formation_energy_eV_per_atom": -0.082, "energy_above_hull_meV_per_atom": 6, "band_gap_eV": 0.0, "states_at_fermi_level_per_eV_per_atom": 0.93, "unenhanced_sommerfeld_coefficient_mJ_per_K2_per_mol_of_atoms": 2.18, "density_g_per_cm3": 8.36, "volume_Å3_per_atom": 30.45, "magnetic_order_without_4f_moments": "none", "formation_energy_with_spin_orbit_eV_per_atom": -0.097, "band_gap_with_spin_orbit_eV": 0.0, "states_at_fermi_level_with_spin_orbit_per_eV_per_atom": 0.92, "dimensions_of_bonding": 3, "is_polar": false, "nearest_neighbours_Å": {"Pr–Os": 2.85}, "neighbours": {"Pr1": "2 Os at 2.85 and 2.94 Å (140° apart) and 12 Pr at 3.70 to 4.07 Å", "Pr2": "3 Os (1 at 2.90, 1 at 3.05 and 1 at 3.46 Å, the nearest two 102° apart) and 10 Pr at 3.56 to 3.94 Å", "Os": "8 Pr (6 at 2.85 to 3.05 and 2 at 3.46 Å)"}, "lowest_mixture_of_other_formulas": [{"formula": "Pr5Os2", "space_group": "C2/c", "share_of_atoms": 0.583, "formation_energy_eV_per_atom": -0.092, "structure_is_by_analogy": true}, {"formula": "Pr4Os", "space_group": "I4_1/amd", "share_of_atoms": 0.417, "formation_energy_eV_per_atom": -0.084, "structure_is_from": "Alexandria"}], "energy_above_that_mixture_meV_per_atom": 6}, "structure": {"cell": {"a": 7.507, "b": 9.763, "c": 6.646}, "sites": [["Pr", "4c", 0.0482, 0.25, 0.1411], ["Pr", "8d", 0.1726, 0.0678, 0.6736], ["Os", "4c", 0.3891, 0.25, 0.9541]], "relaxed_in": "r²SCAN", "before_relaxation": {"source": "a calculated one from the Materials Project", "space_group": "Pnma", "cell": {"a": 7.498, "b": 9.767, "c": 6.635}, "sites": [["Pr", "4c", 0.0476, 0.25, 0.1413], ["Pr", "8d", 0.1718, 0.0679, 0.6736], ["Os", "4c", 0.3886, 0.25, 0.954]]}}, "notes_on_the_results": {"notes": ["The relaxed crystal is itself among the listed phases, one from the Materials Project, and the Materials Project or the COD lists a sample in its space group.", "No lower state came from starting with parallel or opposed spins."]}, "run_times": {"relaxation_and_ground_state": ["Our DFT code, r²SCAN single point, 2 runs (16 atoms): 23 s (72 k-points, light settings) and 46 s (24 k-points, spin-polarised) on 4 vCPUs (AMD EPYC).", "Our DFT code, r²SCAN single point, 19 runs (16 atoms): from 14 s to 38 s (both of those: 72 k-points, spin-polarised, light settings) on 16 vCPUs, summing to 7.2 min.", "Our DFT code, r²SCAN relaxation (16 atoms, 90 k-points, 5 steps): 21 s on 16 vCPUs (AMD EPYC).", "Our DFT code, r²SCAN single point with band energies (16 atoms, 96 k-points, bands at 114 k-points): 30 s on 16 vCPUs (AMD EPYC)."]}}